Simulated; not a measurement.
{"formula": "AgMnTe3", "space_group": "C2/c", "property": "magnetic ground state among collinear orders", "method": {"name": "r²SCAN+rVV10", "program": "dft", "known_error": "On metals of V to Ni other than oxides and halides in our tests, it told rightly whether a magnet has a net moment or is an antiferromagnet in 82 of 96, made strong magnets' net moments 14% too large on average, and gave moments to 13 of 22 that have no magnetic order. Its competing phases and elements may have used any of our builds. Put on one zero, their energies agreed within 0.13 meV per atom in nine of ten, but about one magnetic run in fifty ended in another state."}, "notes": ["The moments are spins alone, and a site's is that within a sphere whose radius is about 0.4 of its atom's shortest bond.", "A label such as Mn1 counts that element's sites, in the structure's order.", "The values with spin–orbit coupling rest on a further run, with no atom moved and the spins started along c. All the others leave it out.", "The polarisation is averaged over about 0.1 eV.", "Moments that are too large can reverse the polarisation's sign, as they do in iron.", "In our tests, without rVV10, r²SCAN made most magnetic metals' net moments too large, a few by over half. A weak moment can be several times too large, and even a large one may not be real."], "caution": "Some of these results are doubtful; see the notes after them.", "values": {"magnetic_order": "ferromagnetic", "kind_of_order_is_decided_in_this_method": true, "net_moment_μB_per_formula_unit": 3.79, "magnetisation_T": 0.33, "site_moments_μB": {"Mn1": 3.9, "Mn2": 4.06, "Te1": -0.1, "Te3": -0.14}, "spin_polarisation_at_fermi_level_percent": 64, "with_spin_orbit": {"sizes_of_spin_moments_μB": {"Mn": {"from": 3.93, "to": 4.07}}, "net_spin_moment_μB_per_formula_unit": 3.85}, "without_it_on_the_same_k_points": {"sizes_of_spin_moments_μB": {"Mn": {"from": 3.92, "to": 4.06}}, "net_spin_moment_μB_per_formula_unit": 3.83}, "list_of_orders": [{"order": "parallel spins", "energy_meV_per_magnetic_atom": 0}, {"order": "spins opposed in none of the Mn1–Mn2 pairs at 3.79 Å, none of the Mn1–Mn1 pairs at 3.87 Å, half of the Mn2–Mn2 pairs at 5.70 Å and half of the Mn1–Mn2 pairs at 6.93 Å", "energy_meV_per_magnetic_atom": 45}, {"order": "spins opposed in none of the Mn1–Mn2 pairs at 3.79 Å, half of the Mn1–Mn1 pairs at 3.87 Å, half of the Mn2–Mn2 pairs at 5.70 Å and none of the Mn1–Mn2 pairs at 6.93 Å", "energy_meV_per_magnetic_atom": 46}, {"order": "spins opposed in all of the Mn1–Mn2 pairs at 3.79 Å, half of the Mn1–Mn1 pairs at 3.87 Å, all of the Mn2–Mn2 pairs at 5.70 Å and half of the Mn1–Mn2 pairs at 6.93 Å", "energy_meV_per_magnetic_atom": 57}]}, "structure": {"cell": {"a": 11.945, "b": 14.593, "c": 6.846, "beta": 114.96}, "sites": [["Ag", "8f", 0.1167, 0.0155, -0.0391], ["Mn", "4e", 0, 0.438, 0.25], ["Mn", "4e", 0, 0.6977, 0.25], ["Te", "8f", 0.1296, 0.291, 0.194], ["Te", "8f", 0.1227, 0.1461, 0.674], ["Te", "8f", 0.1485, 0.4319, 0.6916]], "relaxed_in": "r²SCAN+rVV10", "starting_structure": "a calculated one from the Alexandria database"}, "ground_state": {"method": "r²SCAN+rVV10", "program": "dft", "energy_above_hull_meV_per_atom": 69}, "notes_on_the_results": {"notes": ["By their coarse meshes of k-points, the list's energies can be several meV off.", "This is the lowest state found from 20 collinear starts. The list's distances and energies, per Mn, are from rougher runs with fewer k-points, on the structure relaxed from parallel spins. With the two compared states relaxed and with the full k-points, the best other state lies 35 meV per Mn higher. The list leaves out further states, from +56 up."]}}